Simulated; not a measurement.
{"formula": "MnCuZn4", "space_group": "P4/mmm", "property": "Bader charges", "method": {"name": "r²SCAN, with Bader's analysis of the density", "program": "our DFT code", "known_error": "In our tests on over 100 crystals, our DFT code's and VASP's mean charges of an element differed by 0.01 e in the median, and by about 0.3 e at most, in perchlorates, where our DFT code's match a calculation with all the electrons."}, "notes": ["Sites are numbered by element in the order of the structure's list, and are given only where an element's atoms differ by 0.05 e or more.", "A Bader charge is not an oxidation state: in a salt it's usually smaller, and in an alloy it also counts how the atoms share the space.", "Our own script averages the atoms' charges, and gives any maximum of the density on a bond between two like atoms of a non-metal or metalloid to those atoms.", "Electrons between the atoms, as in an electride, count as an atom's unless the density has a maximum there.", "The remaining notes are on the crystal's structure and ground state.", "r²SCAN can give a metal moments that are too large, or that the real one lacks, and can choose the wrong order."], "structure": {"cell": {"a": 2.841, "c": 10.085}, "sites": [["Mn", "1a", 0, 0, 0], ["Cu", "1d", 0.5, 0.5, 0.5], ["Zn", "2g", 0, 0, 0.3476], ["Zn", "2h", 0.5, 0.5, 0.177]], "relaxed_in": "r²SCAN", "starting_structure": "a calculated one from the Alexandria database"}, "values": {"mean_charges_e": {"Mn": 0.44, "Cu": -0.17, "Zn": -0.07}, "charges_of_unlike_sites_e": {"Zn1": 0.08, "Zn2": -0.21}, "mean_basin_volumes_Å3": {"Mn": 13.1, "Cu": 12.7, "Zn": 13.9}}, "ground_state": {"method": "r²SCAN", "program": "our DFT code", "energy_above_hull_meV_per_atom": 39, "magnetic_order": "ferromagnetic"}, "run_times": {"this_property": ["Our DFT code, r²SCAN single point with Bader charges (6 atoms, 1,296 k-points, spin-polarised): 65 s on 4 vCPUs (AMD EPYC)."]}}